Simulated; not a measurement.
{"property": "capture of carriers at a defect's level", "host": "zinc-blende GaP", "formula": "GaP", "space_group": "F-43m", "defect": "O on a site of P", "symbol": "O_P", "level": "(+1/0)", "series": ["Capture at the levels of O_P in zinc-blende GaP", "Capture at the (+1/0) level of O_P in zinc-blende GaP, alone and with a neighbouring defect", "Capture at the (+1/0) level of defects on a site of P in zinc-blende GaP", "Capture at the (+1/0) level of O on an anion's site, in several hosts"], "method": "Every value is calculated by DFT, and not measured, in our plane-wave PAW DFT code. Each is under its method's name: the screened hybrid HSE06; DD-r²SCAN, which is r²SCAN with a share of 1/ε∞ = 0.107 of unscreened exact exchange; the middle-range hybrid HISS; or plain r²SCAN, whose gap is too narrow. The cell has 216 sites, on r²SCAN's lattice, with one mean-value k-point and smooth cutoffs centred on 510 eV (HSE06 and HISS) and 540 eV (DD-r²SCAN and r²SCAN). Each charge's start came from a search of many sites, shapes and spins in r²SCAN and HSE06, on an earlier build. HSE06 relaxed those starts. To find two states that a downhill path joins, one charge's structure is then given the other charge and relaxed. Each method relaxed both states at those spins, and followed each along the line through the minima, with closed shells kept unpolarised. Lower electronic states were searched for at both minima's structures, and not at the other points. The points take a looser SCF tolerance than the default, which moved a test's energy by under 0.2 meV. Where the carrier leaves its orbital on the defect, the difference of the two curves is extended as a straight line. Levels have Kumagai and Oba's correction (Phys. Rev. B 89, 195205), and count from that method's own band edges. The ions beyond the cell are added, as a second vibration that a point charge displaces, to the relaxation energies, Huang–Rhys factors, light, barriers and cross-sections. Cross-sections follow Alkauskas, Yan and Van de Walle (Phys. Rev. B 90, 075202), on each method's anharmonic curves. All take HSE06's electron–phonon coupling with the bands within 26 meV of the edge, uncorrected for the cell's charge, and a point charge's Sommerfeld factor at HSE06's harmonic mean mass. That analysis is by our own code. There is no spin–orbit coupling, dispersion term, vibrational entropy or narrowing of the gap by vibrations.", "lab_check": {"result": "This kind missed most of the marks that were set before it was compared with measurements. Only its levels passed. The figures are HSE06's, mostly for Si, Ge and GaN, and no gate oxide or silicon nitride was checked.", "levels": "Passed in HSE06 and DD-r²SCAN, and missed in the other two. 55 of 57 were found, and missed by 0.13 eV on average (10% of the gap), and by up to 0.67. DD-r²SCAN's missed by 0.13, HISS's by 0.18 and r²SCAN's by 0.28. Differences within a host missed by 0.14 eV, which is 90% of their mean size, though those over 0.2 eV had the right sign in 93% of pairs. The only three in oxides (Ga₂O₃ and ZnO) were all about 0.4 eV too shallow (34 to 71% of their depth). HSE06's gaps of GaN and AlN are 8% too narrow, and the other hybrids' 5 to 16% too wide. Oxides' gaps may be further off.", "relaxation_energies": "Missed. 20 were too large by 0.17 eV on average (53% of the measured mean), as an offset and not a factor, and the other hybrids' were larger still. In GaN about 0.07 eV of that comes from how the measured ones are defined. Changes within a host were good to 28%, and those over 0.1 eV had the right sign in 96% of pairs. Ten phonon energies were 37% too low, largely as they leave out the ions beyond the cell.", "light": "Missed. All 16 energies were too low, by 0.45 eV on average (17%; DD-r²SCAN's missed by 12% and HISS's by 11%) and by up to 1.3 in ZnO, though changes over 0.2 eV within a host all had the right sign. Ten widths in GaN were within 11% on average, but their order was unreliable.", "cross_sections": "Missed badly. 30 of 44 got a value. The 16 that release under three times their relaxation energy were off by a median factor of 10, and by up to 10⁵. The other 14 were off by a median factor of about 6,000, and by up to 10¹⁰ or more, nearly all too low, as were all 7 at attractive centres.", "barriers": "Missed. The cross-sections' own had a value for only 11, which missed by 0.02 eV on average, or as much as their size. Of the 16 classical barriers on the curves, 8 were under 0.1 eV, and the rest were 0.12 to 2.3 eV. So a high barrier or a small cross-section here doesn't show that the real capture is slow."}, "known_error": "A random sample, of 69 levels of 25 defects, was repeated in HSE06 in a cell about twice as large, at one k-point. In gaps over 2 eV the levels moved by 0.3% of the gap on average, the relaxation energies by 1.5% of their mean and the barriers by 5% of theirs. In narrower gaps those were 1.3%, 7% and 27%, the last mostly in a few cases. Cross-sections typically moved under twofold, but at worst by over 10⁵ (in Ge). By the later, fuller set of those repeats, about one in nine distances between the minima, and one in seven Huang–Rhys factors, moved by 10% or more. Searching 26 crossings in all coordinates changed their barriers by about 20% of their mean, and lowered 5 by over 0.1 eV. In a small cell, VASP's HSE06 repeated 172 sums of the two relaxation energies to 0.3% of their mean in the wider gaps, and to 0.5% in the narrower. In one more it ended in another electronic state, and was 55% higher. A barrier that rests on an extended curve is rough. Searching 61 defects again, with three times the random moves, found a lower state at 7 of their 183 stable charges (4%).", "definitions": "Q is the mass-weighted distance along the straight line from the higher charge's minimum (x = 0) to the lower's (x = 1). A charge's relaxation energy is its energy at the other's structure above its own minimum. Its phonon energy is from the cell's curvature along Q about that minimum, and its Huang–Rhys factor counts the phonons in its relaxation. A barrier on the curves is the least classical energy at which the two states meet, with the carrier at its band's edge. Tunnelling or a crossing off the line can make a real activation energy far lower, and a repulsive centre's field adds to it. Marcus's is (released − λ)²/4λ, for the mean relaxation energy λ, where the two are within twofold. A capture is inverted if it releases more than the final charge's relaxation energy. Light's energies are vertical ones, between the level and that band's edge. They're given where they lie in the gap and both charges keep the carrier on the defect, and don't show that it glows. A width is at half height, for a Gaussian. It takes one vibration along the line for all those in the cell, and so is narrower than they would give wherever soft and stiff ones both take part. A cross-section is for direct capture by many phonons alone, into one final structure, and is the coefficient over √(3kT/m), with the density-of-states mass. It leaves out capture through excited or hydrogen-like states, other vibrations, Auger capture and light, so a real one can be far larger. The carrier is taken to be in its band, though many oxides trap holes by themselves. A host's atom between the sites, with an empty site beside it, has sometimes just swung aside by about 1 Å, with its bonds whole. A small v is a vacancy.", "notes_with_values_in_HSE06_unless_they_name_another_method": ["Some of these results are doubtful; see the notes after them."], "band_gap_eV": {"HSE06": 2.26, "DD-r²SCAN": 2.35, "HISS": 2.54, "r²SCAN": 1.85}, "level_above_valence_band_eV": {"HSE06": 1.39, "DD-r²SCAN": 1.35, "HISS": 1.63, "r²SCAN": 1.05}, "distance_between_the_minima_u½Å": {"HSE06": 3.73, "DD-r²SCAN": 3.6, "HISS": 3.65, "r²SCAN": 3.43}, "longest_move_of_an_atom_Å": {"HSE06": 0.42, "DD-r²SCAN": 0.4, "HISS": 0.4, "r²SCAN": 0.38}, "part_of_each_relaxation_energy_from_ions_beyond_the_cell_eV": 0.02, "states": [{"charge": 1, "net_spin_μB": 0, "structure_in_HSE06": "One O lies 0.41 Å from a 4-fold site of P, with 3 Ga at 2.01 Å.", "relaxation_energy_eV": {"HSE06": 0.43, "DD-r²SCAN": 0.46, "HISS": 0.52, "r²SCAN": 0.38}, "phonon_energy_meV": {"HSE06": 16, "DD-r²SCAN": 17, "HISS": 18, "r²SCAN": 16}, "Huang_Rhys_factor": {"HSE06": 26.0, "DD-r²SCAN": 26.0, "HISS": 28.0, "r²SCAN": 23.0}}, {"charge": 0, "net_spin_μB": 1, "structure_in_HSE06": "One O lies 0.56 Å from a 4-fold site of P, with 3 Ga at 1.99 Å.", "relaxation_energy_eV": {"HSE06": 0.3, "DD-r²SCAN": 0.33, "HISS": 0.35, "r²SCAN": 0.27}, "phonon_energy_meV": {"HSE06": 15, "DD-r²SCAN": 16, "HISS": 17, "r²SCAN": 15}, "Huang_Rhys_factor": {"HSE06": 19.0, "DD-r²SCAN": 19.0, "HISS": 20.0, "r²SCAN": 17.0}}], "electron_capture": {"reaction": "O_P(+1) + e⁻ → O_P(0)", "centre": "attractive", "energy_released_eV": {"HSE06": 0.87, "DD-r²SCAN": 1.0, "HISS": 0.91, "r²SCAN": 0.8}, "barrier_on_the_curves_eV": {"HSE06": "not found, as the level stops moving", "DD-r²SCAN": "not found, as the level stops moving", "HISS": "not found, as the level stops moving", "r²SCAN": "not found, as the level stops moving"}, "Marcus's_barrier_eV": {"HSE06": 0.17, "DD-r²SCAN": 0.24, "HISS": 0.13, "r²SCAN": 0.16}, "emitted_light_eV": {"HSE06": 0.57, "DD-r²SCAN": 0.67, "HISS": 0.56, "r²SCAN": 0.52}, "its_width_at_0_K_eV": {"HSE06": 0.13, "DD-r²SCAN": 0.14, "HISS": 0.14, "r²SCAN": 0.13}, "absorbed_light_that_frees_the_carrier_eV": {"HSE06": 1.3, "DD-r²SCAN": 1.46, "HISS": 1.43, "r²SCAN": 1.18}, "no_cross_section": "The curves give none."}, "hole_capture": {"reaction": "O_P(0) + h⁺ → O_P(+1)", "centre": "neutral", "energy_released_eV": {"HSE06": 1.39, "DD-r²SCAN": 1.35, "HISS": 1.63, "r²SCAN": 1.05}, "barrier_rests_on_an_extended_curve_in": "r²SCAN", "Marcus's_barrier_eV": {"HSE06": 0.71, "DD-r²SCAN": 0.59, "HISS": 0.83, "r²SCAN": 0.4}, "emitted_light_eV": {"HSE06": 0.95, "DD-r²SCAN": 0.9, "HISS": 1.11, "r²SCAN": 0.67}, "its_width_at_0_K_eV": {"HSE06": 0.21, "DD-r²SCAN": 0.22, "HISS": 0.24, "r²SCAN": 0.2}, "absorbed_light_that_frees_the_carrier_eV": {"HSE06": 1.69, "DD-r²SCAN": 1.68, "HISS": 1.98, "r²SCAN": 1.33}, "doubts_on_the_cross_section": "In HSE06 the capture releases over three times its relaxation energy, where one vibration gives far too little, and other routes usually take over.", "direct_multiphonon_cross_section_at_300_K_cm²": {"HSE06": 1.9e-23, "DD-r²SCAN": 4.2e-22, "HISS": 2.6e-24, "r²SCAN": 1.7e-19}, "its_range_among_the_hybrids_in_decades": 2.2, "in_HSE06": {"coupling_eV_per_u½Å": 0.0056, "coupling_taken_at": "O_P(+1)", "Sommerfeld_factor_at_300_K": 1.0, "coefficient_at_300_K_cm³_per_s": 2.8e-16, "cross_section_cm²": {"150 K": "under 1e-24", "450 K": 2.1e-21}, "its_activation_energy_near_300_K_eV": 0.31}}, "agreement_between_methods": {"the_level_lies": {"in the gap's upper half": "HSE06, DD-r²SCAN, HISS and r²SCAN"}, "the_electron's_capture_is": {"inverted": "HSE06, DD-r²SCAN, HISS and r²SCAN"}, "the_hole's_capture_is": {"inverted": "HSE06, DD-r²SCAN, HISS and r²SCAN"}, "range_of_λ_among_the_hybrids_as_percent_of_its_mean": 16}, "atoms_in_HSE06": {"orbital_that_takes_the_carrier": "By Löwdin's projections at x = 0.5 and one k-point, which can make like atoms differ, it has 40% on Ga4 (mostly p), 6% on O1 (mostly s), 5% on Ga2 (mostly p) and 5% on Ga3 (mostly p), and 11% on the half of the atoms that is furthest from the defect.", "bonds_and_near_distances_that_change_most_Å_from_+1_to_0": ["Ga4–P3 2.299 → 2.360", "P2–Ga4 2.299 → 2.358", "Ga4–P1 2.299 → 2.358", "Ga6–P2 2.392 → 2.356", "P1–Ga5 2.393 → 2.356", "Ga7–P3 2.393 → 2.356"], "columns": "atom | place at x = 0, in Å from the defect's middle | move to x = 1, in Å | moments at x = 0 and 1, in μB | Bader charges likewise", "nearest_atoms": ["O1 | 0.00 0.00 0.00 | 0.08 -0.08 -0.08 | 0.00 0.07 | -1.32 -1.33", "Ga1 | 1.03 -1.03 1.38 | 0.00 0.00 0.00 | 0.00 0.03 | 1.19 1.19", "Ga2 | 1.03 1.38 -1.04 | 0.00 0.00 0.00 | 0.00 0.04 | 1.18 1.18", "Ga3 | -1.38 -1.03 -1.04 | 0.00 0.00 0.00 | 0.00 0.04 | 1.18 1.18", "Ga4 | -1.85 1.85 1.85 | 0.24 -0.24 -0.24 | 0.00 0.35 | 0.94 0.74", "P1 | -0.22 2.99 2.99 | -0.04 -0.01 -0.02 | 0.00 0.06 | -0.96 -0.96", "P2 | -2.99 0.22 2.99 | 0.01 0.04 -0.02 | 0.00 0.06 | -0.96 -0.96", "P3 | -3.00 3.00 0.22 | 0.02 -0.02 0.05 | 0.00 0.06 | -0.96 -0.97", "Ga5 | -1.63 4.36 4.36 | 0.01 -0.02 -0.02 | 0.00 0.02 | 0.96 0.96", "Ga6 | -4.36 1.63 4.36 | 0.02 -0.01 -0.02 | 0.00 0.02 | 0.96 0.96", "Ga7 | -4.36 4.36 1.62 | 0.02 -0.02 -0.01 | 0.00 0.02 | 0.96 0.97"]}, "curves_in_HSE06": {"columns": "x | Q in u½Å | the cell's energy in eV above its own minimum, of O_P(+1) | of O_P(0). Brackets mark a point that the curve leaves out, as one charge's electrons are changing their state there or before it, and a dash one that wasn't obtained.", "points": ["-2.40 | -8.95 | 2.593 | –", "-1.78 | -6.63 | 1.406 | –", "-1.18 | -4.41 | 0.609 | (0.926)", "-0.58 | -2.16 | 0.144 | 0.564", "0.00 | 0.00 | 0.000 | 0.279", "0.25 | 0.93 | 0.026 | 0.173", "0.50 | 1.86 | 0.103 | 0.084", "0.75 | 2.80 | 0.232 | 0.023", "1.00 | 3.73 | 0.410 | 0.000", "1.63 | 6.08 | 1.077 | 0.169", "2.18 | 8.12 | 1.878 | 0.608", "2.78 | 10.34 | 2.928 | 1.385", "3.45 | 12.86 | (4.200) | 2.563"]}, "host_crystal": {"primitive_cell_Å": ["2.7260 -2.7260 0.0000", "-2.7260 0.0000 -2.7260", "2.7260 2.7260 0.0000"], "supercell_matrix": [[-3, -6, -3], [-3, 0, 3], [-3, 0, -3]], "nearest_image_Å": 16.4, "means_over_directions_in_r²SCAN": {"optical_permittivity": 9.38, "static_permittivity": 11.4, "mean_longitudinal_optical_phonon_meV": 49}, "masses_of_one_band_and_valley_in_HSE06": {"electron": {"density_of_states": 0.38, "harmonic_mean": 0.3}, "hole": {"density_of_states": 0.66, "harmonic_mean": 0.23}}}, "notes_on_the_results": {"notes_with_values_in_HSE06_unless_they_name_another_method": ["In HSE06, DD-r²SCAN, HISS and r²SCAN the level stops moving along the line before it reaches the conduction band. An excited state, which an extended curve may follow, or other motions could still take it there, so this doesn't show that electrons are captured slowly.", "In this host bonds that should be equal can come out slightly unequal. "]}, "run_times": ["HSE06 relaxation and search for lower electronic states in our DFT code, 2 runs (216 atoms): 39 to 43 s each on one H100.", "HSE06 relaxation and search for lower electronic states in our DFT code (216 atoms): 45 s on one H200.", "HSE06 in our DFT code: both charges' relaxations, the points of both curves, and the searches for lower electronic states (216 atoms): 385 s on one H200.", "HSE06 relaxation of the perfect supercell, and band edges in the primitive cell, in our DFT code (216 atoms): 17 s on one H100.", "HSE06 electron–phonon couplings with the band edges in our DFT code (216 atoms): 684 s on one H100.", "DD-r²SCAN in our DFT code: both charges' relaxations, the points of both curves, and the searches for lower electronic states (216 atoms): 459 s on one H200.", "DD-r²SCAN relaxation of the perfect supercell, and band edges in the primitive cell, in our DFT code (216 atoms): 19 s on one H200.", "HISS in our DFT code: both charges' relaxations, the points of both curves, and the searches for lower electronic states (216 atoms): 418 s on one H200.", "HISS relaxation of the perfect supercell, and band edges in the primitive cell, in our DFT code (216 atoms): 28 s on one H200.", "r²SCAN in our DFT code: both charges' relaxations, the points of both curves, and the searches for lower electronic states (216 atoms): 1,581 s on 32 vCPUs (AMD EPYC).", "r²SCAN relaxation of the perfect supercell, and band edges in the primitive cell, in our DFT code (216 atoms): 44 s on 32 vCPUs (AMD EPYC)."]}